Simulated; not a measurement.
{"material": "Li on InGaP₂(001)", "family": "semiconductors under one contact", "design": {"semiconductor": "InGaP2", "face": "(001)", "contact": "Li"}, "name": "Li on InGaP₂(001)", "semiconductor": "InGaP2", "semiconductor_face": "(001)", "contact": "Li", "contact_structure": "bcc", "contact_space_group": "Im-3m", "spin": "none, so any magnetic order is left out", "terminating_element": null, "segregated_element": null, "method": "Periodic cells of alternating semiconductor and contact, each with two interfaces and its own orientation of the contact, which takes the strain. The learned potential PET-MAD chose each cell's endings and arrangement. Our DFT code then relaxed all but the semiconductor's middle in r²SCAN (PAW, 480 eV). A barrier joins r²SCAN's Fermi level to the bulk's HSE06 band edges through the electrostatic potential in that middle, with spin–orbit coupling in the valence edge. It and the interface energy are means of the cell's two interfaces. The interface energy is against the bulk semiconductor and the strained contact, whose strain energy is the learned potential's, at the chemical potentials given, which are in the middle of any range that is left free, and against the pure element for any added atoms. That with no reservoir has each cell at the potentials that favour it least, of those that the two crystals allow with the difference between the two mixed elements held as given. A relaxation has settled once its forces are under 0.12 eV/Å and the next step promises under 0.03 eV, or once they are under 0.35 eV/Å and two steps have gained under 0.03 eV.", "check_against_measurements": {"summary": "The calculated electron barriers were compared with 84 published values, for cleanly laid metals and a few silicides on 16 semiconductors, and their difference between two semiconductors under one contact was 0.42 eV off (root mean square), or 0.38 eV without two partly finished cases. Diamond, SiC, GaN and ZnO were then set aside, as their barriers had been 0.6 to 1.2 eV off in separate checks of changing the contact, and on the other eleven it was 0.30 eV off, against 0.58 eV for predicting none, with barriers that were 0.16 eV too low on average, and nearly 0.4 eV on ZnS, ZnTe and CdTe. The difference between two contacts on one III–V crystal was worse than predicting none, and so was that between two nitrides or other such compounds on Si or Ge. On Ge, counting a later comparison, six of the seven contacts that were calculated under 0.35 eV measure 0.49 to 0.60. The ordered alloys, InAs, GaSb, AlSb, AlP, BP, BAs, BeTe, CdSe, the polar faces of CdS, compound contacts on any of these but Si and Ge, hole barriers, interface energies and the effect of changing the face are unchecked.", "properties": {"electron barrier": {"bar": "missed, with an error in a change of 0.42 eV, against a bar of 0.40 and 1.50 for predicting no change, once two partly finished cases are counted", "least_change_taken_as_resolved": "0.45 eV"}}, "failed": {"a barrier's change between two contacts on one III–V crystal": "an error in a change of 0.22 eV, against a bar of 0.40 and 0.17 for predicting no change", "a barrier's change between two nitrides or other such compounds on Si or Ge": "an error in a change of 0.36 eV, against a bar of 0.40 and 0.26 for predicting no change"}}, "notes": ["every interface is clean and at 0 K; the search lets the outer 3 to 4 Å of each crystal mix, which for a reactive metal can take up most or all of the contact, as that may be only 11 Å thick", "the search is short and can miss the lowest arrangement, and the barriers have no image lowering or band bending", "the k-mesh is shifted to leave out the zone's centre, so states at a band's very edge aren't sampled; a negative barrier means that the Fermi level lies in the band, and its size is rough", "VASP supplied the band edges' small steps from the k-mesh to the true extrema, and the spin–orbit shift", "the two mixed elements' chemical potentials differ as the energies of formation of InP and GaP do, or as nearly as the contact allows", "InGaP₂ is an ordered crystal, which stands for the alloy with equal parts"], "caution": "Some of these results are doubtful; see the notes after them.", "electron_barrier_eV": 0.08, "hole_barrier_eV": 1.66, "hse06_band_gap_eV": 1.73, "interface_energy_J_per_m2": -2.3, "interface_energy_with_no_reservoir_J_per_m2": -1.99, "values_are": "means over the cells", "cells_without_a_result": 0, "barrier_standard_error_eV": 0.11, "barrier_standard_error_is": "from these cells' scatter", "chemical_potentials_against_the_elements_eV": {"In": -0.35, "Ga": -0.64, "P": -0.35, "Li": 0.0}, "cells": [{"contact_face": "(110)", "contact_strains_percent": [-0.3, -6.0], "area_angstrom2": 48.0, "formula": "Ga10In11Li33P28", "electron_barrier_eV": 0.4, "hole_barrier_eV": 1.34, "interface_energy_J_per_m2": -2.59, "rough_electron_barriers_at_the_semiconductors_upper_and_lower_faces_from_the_field_in_its_middle_eV": [0.31, 0.49], "k_mesh": [6, 4, 1], "largest_force_eV_per_angstrom": 0.09, "relaxation_settled": true, "thickest_mixed_layer_angstrom": 4.9, "contact_atoms": 33, "contact_atoms_over_3.6_angstrom_from_the_semiconductors": 3, "structure_from_the_learned_potential": {"lattice_angstrom": [[4.002, 4.002, 0.0], [-8.004, 4.002, 0.0], [1.418, 1.41, 34.225]], "species": ["P", "Li", "Li", "Li", "Li", "Li", "Li", "P", "P", "P", "Li", "Li", "Li", "Li", "In", "In", "P", "P", "P", "Ga", "Ga", "Ga", "P", "P", "P", "In", "In", "In", "P", "P", "P", "Ga", "Ga", "Ga", "P", "P", "P", "In", "In", "In", "P", "P", "P", "Ga", "Ga", "Ga", "P", "P", "P", "In", "In", "In", "P", "P", "P", "Li", "Li", "Li", "Ga", "Li", "Li", "Li", "P", "P", "Li", "Li", "Li", "Li", "Li", "P", "Li", "Li", "Li", "Li", "Li", "Li", "Li", "Li", "Li", "Li", "Li", "Li"], "cartesian_positions_angstrom": [[0.188, 2.026, -14.579], [-2.169, 5.954, -12.965], [-0.026, 0.125, -12.851], [0.063, 4.024, -12.936], [-1.697, 2.071, -12.887], [-4.015, 3.858, -12.889], [1.837, 2.001, -12.689], [-6.001, 3.919, -11.536], [1.998, 4.076, -11.503], [-1.996, 4.01, -11.435], [-8.0, 4.002, -10.108], [0.076, 3.892, -10.093], [-4.075, 4.113, -10.094], [-5.997, 6.005, -9.975], [-1.986, 1.979, -9.819], [-2.01, 6.028, -9.828], [0.115, 1.994, -8.401], [-4.11, 6.013, -8.403], [-4.001, 2.005, -8.287], [-4.002, 4.079, -6.993], [0.002, 0.003, -7.044], [0.007, 3.931, -6.993], [-6.009, 4.004, -5.722], [2.014, 4.0, -5.721], [-1.997, 4.002, -5.717], [-2.001, 6.003, -4.164], [2.001, 2.001, -4.164], [-2.001, 2.001, -4.164], [-4.002, 2.001, -2.616], [-4.002, 6.003, -2.616], [0.0, 2.001, -2.616], [-4.002, 4.002, -1.308], [0.0, 0.0, -1.308], [0.0, 4.002, -1.308], [-6.003, 4.002, 0.0], [2.001, 4.002, 0.0], [-2.001, 4.002, 0.0], [-2.001, 6.003, 1.549], [2.001, 2.001, 1.549], [-2.001, 2.001, 1.549], [-4.002, 2.001, 3.098], [-4.002, 6.003, 3.098], [0.0, 2.001, 3.098], [-4.002, 4.002, 4.406], [0.0, 0.0, 4.406], [0.0, 4.002, 4.406], [-6.011, 4.055, 5.698], [2.011, 3.932, 5.711], [-2.002, 3.999, 5.74], [-2.016, 1.919, 7.209], [-2.024, 6.082, 7.21], [-6.012, 5.986, 7.356], [-4.02, 2.024, 8.771], [-0.047, 1.993, 8.958], [-3.962, 5.995, 8.984], [-1.903, 3.98, 9.185], [1.041, 4.1, 9.586], [-5.142, 3.971, 9.536], [3.914, 3.992, 10.291], [1.397, 2.095, 11.156], [-0.027, 6.028, 11.192], [-3.522, 5.431, 11.63], [-6.088, 3.737, 11.749], [1.995, 4.38, 11.858], [0.003, 0.067, 13.17], [-1.702, 2.641, 12.994], [-5.381, 5.123, 13.647], [-1.501, 6.276, 13.645], [1.312, 3.726, 14.101], [-3.101, 4.316, 14.233], [1.868, 3.356, 17.02], [-3.507, 6.293, 15.787], [-1.184, 4.39, 15.901], [0.131, 1.284, 16.009], [-4.919, 4.074, 16.109], [-2.837, 2.299, 15.727], [-5.354, 5.388, 18.92], [-3.004, 4.065, 18.336], [-0.514, 2.693, 18.608], [-4.103, 7.858, 18.817], [-1.772, 6.55, 18.323], [0.647, 5.278, 18.441]]}, "structure_relaxed_in_r2scan": {"lattice_angstrom": [[4.002, 4.002, 0.0], [-8.004, 4.002, 0.0], [1.417, 1.439, 34.221]], "species": ["P", "Li", "Li", "Li", "Li", "Li", "Li", "P", "P", "P", "Li", "Li", "Li", "Li", "In", "In", "P", "P", "P", "Ga", "Ga", "Ga", "P", "P", "P", "In", "In", "In", "P", "P", "P", "Ga", "Ga", "Ga", "P", "P", "P", "In", "In", "In", "P", "P", "P", "Ga", "Ga", "Ga", "P", "P", "P", "In", "In", "In", "P", "P", "P", "Li", "Li", "Li", "Ga", "Li", "Li", "Li", "P", "P", "Li", "Li", "Li", "Li", "Li", "P", "Li", "Li", "Li", "Li", "Li", "Li", "Li", "Li", "Li", "Li", "Li", "Li"], "cartesian_positions_angstrom": [[0.167, 2.013, -14.578], [-2.136, 5.979, -12.996], [-0.021, 0.071, -12.899], [0.064, 4.03, -12.96], [-1.741, 2.062, -12.936], [-4.019, 3.925, -12.924], [1.855, 1.985, -12.742], [-5.995, 3.934, -11.5], [2.007, 4.065, -11.492], [-1.995, 4.009, -11.413], [-7.997, 4.004, -10.142], [0.077, 3.882, -10.124], [-4.069, 4.123, -10.118], [-5.993, 6.004, -9.99], [-1.992, 1.977, -9.841], [-2.006, 6.032, -9.844], [0.119, 1.992, -8.386], [-4.111, 6.01, -8.382], [-4.002, 2.002, -8.27], [-4.0, 4.071, -6.996], [0.003, 0.0, -7.048], [0.002, 3.932, -6.999], [-6.01, 4.004, -5.71], [2.011, 4.001, -5.711], [-1.998, 4.002, -5.703], [-2.001, 6.003, -4.164], [2.001, 2.001, -4.164], [-2.001, 2.001, -4.164], [-4.002, 2.001, -2.616], [-4.002, 6.003, -2.616], [0.0, 2.001, -2.616], [-4.002, 4.002, -1.308], [0.0, 0.0, -1.308], [0.0, 4.002, -1.308], [-6.003, 4.002, 0.0], [2.001, 4.002, 0.0], [-2.001, 4.002, 0.0], [-2.001, 6.003, 1.549], [2.001, 2.001, 1.549], [-2.001, 2.001, 1.549], [-4.002, 2.001, 3.098], [-4.002, 6.003, 3.098], [0.0, 2.001, 3.098], [-4.002, 4.002, 4.406], [0.0, 0.0, 4.406], [0.0, 4.002, 4.406], [-6.008, 4.053, 5.691], [2.009, 3.943, 5.702], [-2.001, 4.004, 5.732], [-2.008, 1.927, 7.223], [-2.017, 6.081, 7.227], [-6.006, 5.992, 7.348], [-4.011, 2.029, 8.78], [-0.031, 1.989, 8.933], [-3.962, 6.012, 8.948], [-1.894, 3.979, 9.227], [1.027, 4.09, 9.585], [-5.106, 3.992, 9.543], [3.928, 3.986, 10.298], [1.369, 2.093, 11.217], [0.027, 6.085, 11.24], [-3.478, 5.401, 11.727], [-6.094, 3.727, 11.709], [2.029, 4.377, 11.8], [0.001, 0.041, 13.212], [-1.663, 2.577, 13.104], [-5.422, 5.111, 13.667], [-1.513, 6.29, 13.7], [1.317, 3.74, 14.069], [-3.134, 4.282, 14.128], [1.871, 3.4, 16.995], [-3.491, 6.206, 15.797], [-1.242, 4.376, 15.874], [0.157, 1.266, 15.951], [-4.904, 4.016, 16.062], [-2.881, 2.31, 15.745], [-5.485, 5.387, 18.829], [-3.048, 4.145, 18.405], [-0.511, 2.726, 18.585], [-4.144, 7.825, 18.825], [-1.759, 6.579, 18.32], [0.681, 5.347, 18.494]]}}, {"contact_face": "(110)", "contact_strains_percent": [5.1, -0.9], "area_angstrom2": 80.1, "formula": "Ga19In20Li50P47", "electron_barrier_eV": -0.14, "hole_barrier_eV": 1.88, "interface_energy_J_per_m2": -2.21, "rough_electron_barriers_at_the_semiconductors_upper_and_lower_faces_from_the_field_in_its_middle_eV": [-0.38, 0.1], "depth_of_the_deepest_atom_whose_bonding_differs_from_the_bulks_angstrom": 4.4, "k_mesh": [4, 4, 1], "largest_force_eV_per_angstrom": 0.073, "relaxation_settled": true, "thickest_mixed_layer_angstrom": 5.3, "contact_atoms": 50, "contact_atoms_over_3.6_angstrom_from_the_semiconductors": 5, "structure_from_the_learned_potential": {"lattice_angstrom": [[4.002, 8.004, 0.0], [-8.004, 4.002, 0.0], [2.15, 0.348, 34.1]], "species": ["P", "P", "In", "Li", "Li", "Li", "Li", "Li", "Li", "Li", "Li", "Li", "P", "P", "P", "Li", "P", "Li", "Li", "In", "Li", "In", "In", "Li", "In", "Li", "P", "P", "P", "P", "P", "Ga", "Ga", "Ga", "Ga", "Ga", "P", "P", "P", "P", "P", "In", "In", "In", "In", "In", "P", "P", "P", "P", "P", "Ga", "Ga", "Ga", "Ga", "Ga", "P", "P", "P", "P", "P", "In", "In", "In", "In", "In", "P", "P", "P", "P", "P", "Ga", "Ga", "Ga", "Ga", "Ga", "P", "P", "P", "P", "P", "In", "In", "In", "In", "In", "P", "P", "P", "P", "P", "Ga", "Ga", "Ga", "Li", "Li", "Li", "Ga", "Li", "Li", "Li", "P", "P", "P", "Li", "P", "P", "Li", "Li", "Li", "Li", "Li", "Li", "Li", "Li", "Li", "Li", "P", "Li", "Li", "Li", "Li", "Li", "Li", "Li", "Li", "Li", "Li", "Li", "Li", "Li", "Li", "Li", "Li", "Li", "Li"], "cartesian_positions_angstrom": [[-0.453, 3.547, -15.053], [-4.222, 2.222, -14.544], [-6.752, 3.514, -14.276], [-2.608, 4.301, -13.921], [-2.259, 8.847, -13.806], [-6.552, 6.488, -13.616], [-1.732, 1.938, -13.352], [0.032, 8.316, -12.772], [-4.984, 9.926, -12.809], [-0.097, 4.585, -12.785], [-4.619, 3.343, -12.365], [-3.912, 6.739, -12.343], [-6.007, 7.937, -11.58], [2.07, 8.036, -11.522], [-2.017, 8.073, -11.446], [-7.491, 4.297, -11.617], [-2.242, 4.031, -11.465], [0.022, 3.874, -10.15], [-0.034, 8.076, -10.054], [-2.105, 10.375, -10.107], [-4.025, 8.04, -10.017], [2.052, 6.016, -9.964], [-2.016, 6.038, -9.855], [-4.079, 4.085, -9.829], [-1.98, 1.961, -9.838], [-5.976, 6.104, -9.848], [0.041, 5.992, -8.354], [0.105, 2.008, -8.428], [-0.089, 10.002, -8.356], [-4.077, 6.017, -8.357], [-3.974, 9.993, -8.357], [-3.994, 4.033, -6.979], [-3.998, 7.993, -7.002], [-0.005, 0.039, -7.072], [0.011, 3.922, -7.023], [0.001, 8.019, -6.981], [-6.016, 4.002, -5.735], [2.001, 4.005, -5.719], [2.017, 8.007, -5.736], [-1.984, 4.0, -5.723], [-1.999, 8.0, -5.717], [-2.001, 10.005, -4.164], [-6.003, 6.003, -4.164], [2.001, 6.003, -4.164], [-2.001, 2.001, -4.164], [-2.001, 6.003, -4.164], [0.0, 10.005, -2.616], [-4.002, 6.003, -2.616], [-4.002, 10.005, -2.616], [0.0, 2.001, -2.616], [0.0, 6.003, -2.616], [-4.002, 4.002, -1.308], [-4.002, 8.004, -1.308], [0.0, 0.0, -1.308], [0.0, 4.002, -1.308], [0.0, 8.004, -1.308], [-6.003, 4.002, 0.0], [2.001, 4.002, 0.0], [2.001, 8.004, 0.0], [-2.001, 4.002, 0.0], [-2.001, 8.004, 0.0], [-2.001, 10.005, 1.549], [-6.003, 6.003, 1.549], [2.001, 6.003, 1.549], [-2.001, 2.001, 1.549], [-2.001, 6.003, 1.549], [0.0, 10.005, 3.098], [-4.002, 6.003, 3.098], [-4.002, 10.005, 3.098], [0.0, 2.001, 3.098], [0.0, 6.003, 3.098], [-4.002, 4.002, 4.406], [-4.002, 8.004, 4.406], [0.0, 0.0, 4.406], [0.0, 4.002, 4.406], [0.0, 8.004, 4.406], [-6.002, 4.004, 5.749], [1.993, 3.998, 5.732], [2.01, 8.0, 5.733], [-2.001, 3.983, 5.741], [-2.0, 7.998, 5.724], [1.977, 6.002, 7.236], [-2.044, 5.999, 7.228], [-5.978, 6.014, 7.254], [-1.948, 9.99, 7.238], [-2.024, 1.984, 7.257], [-3.994, 6.0, 8.862], [-3.997, 10.061, 8.864], [0.015, 9.926, 8.872], [-0.043, 5.907, 8.896], [0.005, 2.049, 8.908], [-3.972, 7.96, 10.133], [-0.055, 7.956, 10.222], [-0.033, 0.091, 10.262], [1.926, 5.968, 10.29], [-1.855, 10.092, 10.354], [-3.986, 3.983, 10.352], [0.038, 3.974, 10.436], [-2.065, 5.897, 10.463], [-2.077, 2.063, 10.442], [-5.922, 5.924, 10.442], [-2.078, 8.035, 11.675], [1.944, 7.929, 11.664], [-5.845, 8.02, 11.728], [-3.98, 9.957, 11.817], [-1.808, 3.975, 11.911], [-6.233, 3.958, 11.822], [-2.044, 6.041, 13.214], [-2.116, 1.9, 13.162], [-3.997, 3.827, 13.087], [-0.121, 8.159, 13.254], [-1.958, 10.06, 13.384], [-5.888, 5.96, 13.241], [0.116, 3.862, 13.468], [1.8, 6.016, 13.331], [-4.156, 8.03, 13.791], [-0.091, 0.084, 13.399], [-3.947, 2.051, 14.848], [1.838, 4.0, 16.279], [0.393, 1.449, 15.844], [-4.36, 10.413, 15.911], [-0.429, 5.953, 15.926], [-2.079, 3.572, 15.315], [1.47, 8.247, 15.686], [-3.476, 6.428, 16.057], [-5.102, 3.974, 15.824], [-1.772, 8.829, 15.891], [-0.371, 3.298, 17.93], [-1.178, 0.568, 18.373], [3.84, 4.68, 18.342], [-2.613, 4.822, 18.345], [-3.607, 2.163, 17.538], [1.236, 6.16, 18.328], [-5.589, 5.788, 18.174], [-6.554, 2.99, 18.193], [-1.522, 7.488, 18.364]]}, "structure_relaxed_in_r2scan": {"lattice_angstrom": [[4.002, 8.004, 0.0], [-8.004, 4.002, 0.0], [2.162, 0.328, 34.108]], "species": ["P", "P", "In", "Li", "Li", "Li", "Li", "Li", "Li", "Li", "Li", "Li", "P", "P", "P", "Li", "P", "Li", "Li", "In", "Li", "In", "In", "Li", "In", "Li", "P", "P", "P", "P", "P", "Ga", "Ga", "Ga", "Ga", "Ga", "P", "P", "P", "P", "P", "In", "In", "In", "In", "In", "P", "P", "P", "P", "P", "Ga", "Ga", "Ga", "Ga", "Ga", "P", "P", "P", "P", "P", "In", "In", "In", "In", "In", "P", "P", "P", "P", "P", "Ga", "Ga", "Ga", "Ga", "Ga", "P", "P", "P", "P", "P", "In", "In", "In", "In", "In", "P", "P", "P", "P", "P", "Ga", "Ga", "Ga", "Li", "Li", "Li", "Ga", "Li", "Li", "Li", "P", "P", "P", "Li", "P", "P", "Li", "Li", "Li", "Li", "Li", "Li", "Li", "Li", "Li", "Li", "P", "Li", "Li", "Li", "Li", "Li", "Li", "Li", "Li", "Li", "Li", "Li", "Li", "Li", "Li", "Li", "Li", "Li", "Li"], "cartesian_positions_angstrom": [[-0.459, 3.522, -15.068], [-4.224, 2.229, -14.507], [-6.765, 3.483, -14.292], [-2.623, 4.346, -13.938], [-2.238, 8.809, -13.869], [-6.499, 6.441, -13.708], [-1.737, 1.918, -13.464], [0.027, 8.32, -12.804], [-5.008, 9.877, -12.897], [-0.09, 4.547, -12.824], [-4.612, 3.427, -12.401], [-3.917, 6.87, -12.512], [-6.011, 7.93, -11.55], [2.08, 8.047, -11.508], [-2.024, 8.1, -11.421], [-7.495, 4.246, -11.722], [-2.221, 4.01, -11.427], [0.016, 3.877, -10.159], [-0.023, 8.084, -10.076], [-2.109, 10.368, -10.087], [-4.042, 8.019, -10.046], [2.047, 6.009, -9.984], [-2.016, 6.05, -9.894], [-4.051, 4.071, -9.811], [-1.962, 1.959, -9.828], [-5.988, 6.069, -9.865], [0.036, 5.996, -8.345], [0.117, 2.009, -8.386], [-0.075, 9.999, -8.324], [-4.078, 6.018, -8.346], [-3.988, 9.991, -8.334], [-3.991, 4.031, -6.979], [-4.004, 7.995, -7.005], [-0.012, 0.03, -7.068], [0.008, 3.936, -7.019], [0.003, 8.014, -6.984], [-6.018, 4.002, -5.719], [2.0, 4.004, -5.702], [2.014, 8.004, -5.713], [-1.985, 4.005, -5.704], [-2.004, 8.0, -5.703], [-2.001, 10.005, -4.164], [-6.003, 6.003, -4.164], [2.001, 6.003, -4.164], [-2.001, 2.001, -4.164], [-2.001, 6.003, -4.164], [0.0, 10.005, -2.616], [-4.002, 6.003, -2.616], [-4.002, 10.005, -2.616], [0.0, 2.001, -2.616], [0.0, 6.003, -2.616], [-4.002, 4.002, -1.308], [-4.002, 8.004, -1.308], [0.0, 0.0, -1.308], [0.0, 4.002, -1.308], [0.0, 8.004, -1.308], [-6.003, 4.002, 0.0], [2.001, 4.002, 0.0], [2.001, 8.004, 0.0], [-2.001, 4.002, 0.0], [-2.001, 8.004, 0.0], [-2.001, 10.005, 1.549], [-6.003, 6.003, 1.549], [2.001, 6.003, 1.549], [-2.001, 2.001, 1.549], [-2.001, 6.003, 1.549], [0.0, 10.005, 3.098], [-4.002, 6.003, 3.098], [-4.002, 10.005, 3.098], [0.0, 2.001, 3.098], [0.0, 6.003, 3.098], [-4.002, 4.002, 4.406], [-4.002, 8.004, 4.406], [0.0, 0.0, 4.406], [0.0, 4.002, 4.406], [0.0, 8.004, 4.406], [-6.001, 4.012, 5.728], [1.998, 4.001, 5.712], [2.004, 8.0, 5.715], [-2.0, 3.99, 5.721], [-2.001, 8.001, 5.711], [1.98, 5.999, 7.251], [-2.031, 5.999, 7.251], [-5.982, 6.02, 7.274], [-1.956, 10.001, 7.252], [-2.01, 1.986, 7.269], [-3.993, 6.008, 8.859], [-4.001, 10.065, 8.856], [0.02, 9.948, 8.85], [-0.03, 5.91, 8.883], [0.008, 2.052, 8.898], [-3.972, 7.975, 10.161], [-0.06, 7.964, 10.213], [-0.043, 0.09, 10.292], [1.924, 5.962, 10.322], [-1.846, 10.092, 10.38], [-3.986, 3.992, 10.354], [0.056, 3.978, 10.469], [-2.059, 5.916, 10.479], [-2.079, 2.059, 10.459], [-5.917, 5.949, 10.482], [-2.064, 8.042, 11.656], [1.93, 7.931, 11.652], [-5.842, 8.032, 11.751], [-3.986, 9.942, 11.921], [-1.827, 3.986, 11.865], [-6.212, 3.97, 11.788], [-2.025, 6.049, 13.217], [-2.07, 1.921, 13.188], [-3.978, 3.889, 13.136], [-0.12, 8.136, 13.295], [-1.975, 10.082, 13.413], [-5.918, 5.968, 13.291], [0.074, 3.923, 13.486], [1.829, 6.04, 13.376], [-4.204, 8.014, 13.888], [-0.06, 0.101, 13.376], [-3.94, 2.068, 14.837], [1.8, 4.007, 16.292], [0.321, 1.479, 15.807], [-4.35, 10.429, 15.877], [-0.42, 5.946, 15.905], [-2.1, 3.563, 15.415], [1.431, 8.242, 15.672], [-3.475, 6.372, 16.061], [-5.131, 3.955, 15.763], [-1.744, 8.828, 15.872], [-0.38, 3.278, 17.951], [-1.249, 0.576, 18.35], [3.825, 4.645, 18.278], [-2.574, 4.825, 18.397], [-3.59, 2.153, 17.533], [1.237, 6.134, 18.356], [-5.639, 5.75, 18.108], [-6.542, 2.907, 18.156], [-1.485, 7.472, 18.345]]}}, {"contact_face": "(110)", "contact_strains_percent": [5.1, -0.9], "area_angstrom2": 80.1, "formula": "Ga19In19Li50P45", "electron_barrier_eV": -0.0, "hole_barrier_eV": 1.74, "interface_energy_J_per_m2": -2.16, "rough_electron_barriers_at_the_semiconductors_upper_and_lower_faces_from_the_field_in_its_middle_eV": [-0.23, 0.22], "depth_of_the_deepest_atom_whose_bonding_differs_from_the_bulks_angstrom": 5.7, "k_mesh": [4, 4, 1], "largest_force_eV_per_angstrom": 0.065, "relaxation_settled": true, "thickest_mixed_layer_angstrom": 6.1, "contact_atoms": 50, "contact_atoms_over_3.6_angstrom_from_the_semiconductors": 6, "structure_from_the_learned_potential": {"lattice_angstrom": [[4.002, 8.004, 0.0], [-8.004, 4.002, 0.0], [2.473, -1.441, 33.86]], "species": ["P", "P", "P", "Li", "Li", "Li", "Li", "Li", "Li", "Li", "Li", "Li", "P", "P", "Li", "In", "Li", "In", "Li", "In", "Li", "In", "Li", "Li", "P", "P", "P", "P", "P", "Ga", "Ga", "Ga", "Ga", "Ga", "P", "P", "P", "P", "P", "In", "In", "In", "In", "In", "P", "P", "P", "P", "P", "Ga", "Ga", "Ga", "Ga", "Ga", "P", "P", "P", "P", "P", "In", "In", "In", "In", "In", "P", "P", "P", "P", "P", "Ga", "Ga", "Ga", "Ga", "Ga", "P", "P", "P", "P", "P", "In", "In", "In", "In", "In", "P", "P", "P", "P", "P", "Li", "Ga", "Ga", "Ga", "Li", "Li", "Li", "Li", "Li", "Li", "Li", "P", "P", "P", "P", "Li", "P", "Li", "Li", "Li", "Li", "Li", "Li", "Li", "Li", "Ga", "Li", "Li", "Li", "Li", "Li", "Li", "Li", "Li", "Li", "Li", "Li", "Li", "Li", "Li", "Li", "Li", "Li", "Li"], "cartesian_positions_angstrom": [[-3.773, 2.778, -14.576], [-4.52, 6.814, -14.132], [-0.382, 4.819, -13.74], [-2.033, 6.856, -13.435], [-4.649, 4.67, -13.061], [1.44, 6.234, -12.942], [-2.064, 3.386, -12.809], [1.336, 3.078, -12.718], [-1.897, 10.28, -12.926], [0.431, 9.15, -12.587], [-0.488, 0.375, -12.487], [-4.017, 7.954, -11.978], [-1.565, 8.16, -11.489], [-6.268, 4.26, -11.337], [-0.778, 5.442, -11.191], [-1.912, 2.323, -10.292], [-4.03, 4.31, -10.214], [2.096, 5.497, -10.206], [0.498, 7.924, -10.08], [-1.987, 10.095, -9.869], [3.726, 7.996, -9.871], [-6.037, 6.493, -9.833], [-2.096, 7.031, -9.352], [-1.97, 4.466, -8.436], [0.017, 5.93, -8.53], [-3.872, 2.067, -8.421], [-0.104, 2.075, -8.37], [-4.055, 9.948, -8.373], [-3.999, 5.959, -8.338], [-4.101, 3.996, -6.954], [-3.961, 7.961, -7.014], [-0.061, 0.011, -7.039], [0.118, 4.039, -6.986], [0.052, 7.962, -7.116], [-6.079, 3.992, -5.713], [2.064, 4.001, -5.7], [1.977, 8.002, -5.728], [-1.988, 4.021, -5.732], [-1.941, 8.002, -5.757], [-2.001, 10.005, -4.164], [-6.003, 6.003, -4.164], [2.001, 6.003, -4.164], [-2.001, 2.001, -4.164], [-2.001, 6.003, -4.164], [0.0, 10.005, -2.616], [-4.002, 6.003, -2.616], [-4.002, 10.005, -2.616], [0.0, 2.001, -2.616], [0.0, 6.003, -2.616], [-4.002, 4.002, -1.308], [-4.002, 8.004, -1.308], [0.0, 0.0, -1.308], [0.0, 4.002, -1.308], [0.0, 8.004, -1.308], [-6.003, 4.002, 0.0], [2.001, 4.002, 0.0], [2.001, 8.004, 0.0], [-2.001, 4.002, 0.0], [-2.001, 8.004, 0.0], [-2.001, 10.005, 1.549], [-6.003, 6.003, 1.549], [2.001, 6.003, 1.549], [-2.001, 2.001, 1.549], [-2.001, 6.003, 1.549], [0.0, 10.005, 3.098], [-4.002, 6.003, 3.098], [-4.002, 10.005, 3.098], [0.0, 2.001, 3.098], [0.0, 6.003, 3.098], [-4.002, 4.002, 4.406], [-4.002, 8.004, 4.406], [0.0, 0.0, 4.406], [0.0, 4.002, 4.406], [0.0, 8.004, 4.406], [-6.007, 3.959, 5.741], [2.0, 3.919, 5.691], [2.0, 8.01, 5.762], [-1.998, 4.071, 5.694], [-1.995, 8.027, 5.746], [2.014, 5.888, 7.177], [-2.022, 2.118, 7.202], [-6.078, 5.951, 7.264], [-1.929, 6.036, 7.27], [-1.995, 9.999, 7.33], [-4.012, 5.958, 8.847], [0.086, 6.056, 8.888], [-0.071, 1.946, 8.891], [-4.061, 10.016, 8.892], [0.054, 9.956, 8.939], [1.938, 8.006, 9.054], [0.015, 4.002, 10.164], [-3.915, 3.934, 10.254], [-4.108, 8.005, 10.185], [-1.908, 6.126, 10.276], [-6.07, 5.837, 10.343], [-2.03, 9.988, 10.454], [-7.846, 3.969, 10.574], [-1.98, 2.004, 10.584], [2.044, 5.994, 10.545], [-0.091, 8.041, 10.745], [-1.896, 4.12, 11.673], [1.937, 3.882, 11.628], [-2.365, 7.962, 11.78], [-5.679, 3.979, 11.93], [-3.878, 5.916, 12.057], [2.114, 7.99, 11.937], [-1.405, 2.126, 13.157], [1.466, 5.847, 13.066], [-1.628, 9.776, 13.168], [-1.395, 6.202, 13.098], [-4.022, 11.564, 13.448], [-6.347, 5.982, 13.189], [-4.215, 8.292, 13.344], [-3.682, 3.518, 13.331], [0.781, 8.321, 13.946], [-0.793, 1.188, 16.412], [-5.901, 3.922, 15.891], [-3.603, 2.068, 15.788], [1.178, 6.368, 15.809], [-3.874, 9.534, 16.075], [-1.32, 7.922, 15.465], [-6.39, 7.307, 15.808], [-3.688, 5.98, 15.809], [-1.192, 4.217, 15.345], [-4.194, 11.271, 18.576], [-1.804, 9.551, 18.19], [1.078, 8.147, 18.027], [2.271, 4.814, 18.203], [-3.778, 6.856, 18.786], [-1.131, 6.199, 17.734], [-6.579, 5.495, 18.65], [-3.08, 3.563, 18.339], [-0.331, 3.573, 18.804]]}, "structure_relaxed_in_r2scan": {"lattice_angstrom": [[4.002, 8.004, 0.0], [-8.004, 4.002, 0.0], [2.474, -1.474, 33.842]], "species": ["P", "P", "P", "Li", "Li", "Li", "Li", "Li", "Li", "Li", "Li", "Li", "P", "P", "Li", "In", "Li", "In", "Li", "In", "Li", "In", "Li", "Li", "P", "P", "P", "P", "P", "Ga", "Ga", "Ga", "Ga", "Ga", "P", "P", "P", "P", "P", "In", "In", "In", "In", "In", "P", "P", "P", "P", "P", "Ga", "Ga", "Ga", "Ga", "Ga", "P", "P", "P", "P", "P", "In", "In", "In", "In", "In", "P", "P", "P", "P", "P", "Ga", "Ga", "Ga", "Ga", "Ga", "P", "P", "P", "P", "P", "In", "In", "In", "In", "In", "P", "P", "P", "P", "P", "Li", "Ga", "Ga", "Ga", "Li", "Li", "Li", "Li", "Li", "Li", "Li", "P", "P", "P", "P", "Li", "P", "Li", "Li", "Li", "Li", "Li", "Li", "Li", "Li", "Ga", "Li", "Li", "Li", "Li", "Li", "Li", "Li", "Li", "Li", "Li", "Li", "Li", "Li", "Li", "Li", "Li", "Li", "Li"], "cartesian_positions_angstrom": [[-3.796, 2.791, -14.568], [-4.528, 6.814, -14.09], [-0.375, 4.797, -13.703], [-2.042, 6.842, -13.457], [-4.654, 4.663, -13.083], [1.5, 6.2, -13.019], [-2.067, 3.355, -12.852], [1.319, 3.063, -12.776], [-1.89, 10.278, -12.963], [0.463, 9.081, -12.678], [-0.493, 0.335, -12.553], [-3.996, 7.97, -12.005], [-1.552, 8.162, -11.482], [-6.281, 4.258, -11.32], [-0.775, 5.416, -11.251], [-1.93, 2.321, -10.289], [-4.035, 4.313, -10.224], [2.084, 5.495, -10.215], [0.503, 7.935, -10.104], [-1.997, 10.094, -9.869], [3.724, 8.022, -9.88], [-6.055, 6.475, -9.819], [-2.088, 7.013, -9.382], [-1.955, 4.473, -8.48], [0.023, 5.949, -8.488], [-3.884, 2.068, -8.397], [-0.126, 2.082, -8.339], [-4.065, 9.957, -8.356], [-3.992, 5.965, -8.314], [-4.093, 3.994, -6.954], [-3.961, 7.966, -7.009], [-0.056, 0.024, -7.045], [0.108, 4.043, -6.984], [0.043, 7.972, -7.11], [-6.076, 3.999, -5.699], [2.06, 4.004, -5.682], [1.981, 8.001, -5.715], [-1.992, 4.013, -5.709], [-1.95, 8.003, -5.733], [-2.001, 10.005, -4.164], [-6.003, 6.003, -4.164], [2.001, 6.003, -4.164], [-2.001, 2.001, -4.164], [-2.001, 6.003, -4.164], [0.0, 10.005, -2.616], [-4.002, 6.003, -2.616], [-4.002, 10.005, -2.616], [0.0, 2.001, -2.616], [0.0, 6.003, -2.616], [-4.002, 4.002, -1.308], [-4.002, 8.004, -1.308], [0.0, 0.0, -1.308], [0.0, 4.002, -1.308], [0.0, 8.004, -1.308], [-6.003, 4.002, 0.0], [2.001, 4.002, 0.0], [2.001, 8.004, 0.0], [-2.001, 4.002, 0.0], [-2.001, 8.004, 0.0], [-2.001, 10.005, 1.549], [-6.003, 6.003, 1.549], [2.001, 6.003, 1.549], [-2.001, 2.001, 1.549], [-2.001, 6.003, 1.549], [0.0, 10.005, 3.098], [-4.002, 6.003, 3.098], [-4.002, 10.005, 3.098], [0.0, 2.001, 3.098], [0.0, 6.003, 3.098], [-4.002, 4.002, 4.406], [-4.002, 8.004, 4.406], [0.0, 0.0, 4.406], [0.0, 4.002, 4.406], [0.0, 8.004, 4.406], [-6.005, 3.963, 5.724], [1.998, 3.924, 5.683], [1.998, 8.01, 5.736], [-1.996, 4.068, 5.684], [-1.997, 8.031, 5.731], [2.023, 5.896, 7.188], [-2.019, 2.111, 7.213], [-6.077, 5.949, 7.279], [-1.919, 6.039, 7.28], [-1.988, 10.003, 7.348], [-4.004, 5.957, 8.809], [0.096, 6.056, 8.878], [-0.073, 1.935, 8.884], [-4.061, 10.048, 8.873], [0.066, 9.947, 8.92], [1.943, 8.008, 9.096], [0.024, 3.995, 10.164], [-3.89, 3.941, 10.259], [-4.12, 8.008, 10.155], [-1.912, 6.13, 10.282], [-6.059, 5.813, 10.351], [-2.032, 10.004, 10.47], [-7.856, 3.972, 10.658], [-1.976, 1.989, 10.637], [2.058, 6.003, 10.6], [-0.098, 8.041, 10.768], [-1.879, 4.13, 11.652], [1.948, 3.864, 11.583], [-2.384, 7.974, 11.728], [-5.641, 3.972, 11.891], [-3.877, 5.932, 12.134], [2.082, 7.981, 11.945], [-1.384, 2.113, 13.218], [1.521, 5.807, 13.14], [-1.646, 9.766, 13.192], [-1.4, 6.255, 13.133], [-4.177, 11.541, 13.625], [-6.316, 5.974, 13.223], [-4.152, 8.276, 13.422], [-3.692, 3.563, 13.393], [0.792, 8.325, 14.031], [-0.832, 1.219, 16.376], [-5.947, 3.884, 15.805], [-3.635, 2.087, 15.795], [1.221, 6.395, 15.842], [-3.896, 9.492, 16.039], [-1.344, 7.95, 15.502], [-6.361, 7.356, 15.785], [-3.713, 5.959, 15.772], [-1.164, 4.258, 15.358], [-4.206, 11.277, 18.553], [-1.868, 9.575, 18.181], [1.018, 8.216, 17.998], [2.305, 4.772, 18.252], [-3.73, 6.868, 18.731], [-1.11, 6.196, 17.763], [-6.517, 5.478, 18.584], [-3.128, 3.61, 18.283], [-0.339, 3.54, 18.748]]}}, {"contact_face": "(100)", "contact_strains_percent": [3.0, 3.0], "area_angstrom2": 64.1, "formula": "Ga15In14Li38P36", "electron_barrier_eV": 0.05, "hole_barrier_eV": 1.68, "interface_energy_J_per_m2": -2.23, "rough_electron_barriers_at_the_semiconductors_upper_and_lower_faces_from_the_field_in_its_middle_eV": [0.34, -0.23], "depth_of_the_deepest_atom_whose_bonding_differs_from_the_bulks_angstrom": 4.4, "k_mesh": [4, 4, 1], "largest_force_eV_per_angstrom": 0.056, "relaxation_settled": true, "thickest_mixed_layer_angstrom": 5.1, "contact_atoms": 38, "contact_atoms_over_3.6_angstrom_from_the_semiconductors": 1, "structure_from_the_learned_potential": {"lattice_angstrom": [[8.004, 0.0, 0.0], [0.0, 8.004, 0.0], [-2.904, 2.906, 31.747]], "species": ["P", "P", "Li", "P", "P", "Li", "Li", "Li", "Li", "Li", "Li", "In", "In", "Li", "Li", "P", "P", "P", "P", "Ga", "Ga", "Ga", "Ga", "P", "P", "P", "P", "In", "In", "In", "In", "P", "P", "P", "P", "Ga", "Ga", "Ga", "Ga", "P", "P", "P", "P", "In", "In", "In", "In", "P", "P", "P", "P", "Ga", "Ga", "Ga", "Ga", "P", "P", "P", "P", "In", "In", "In", "In", "P", "P", "P", "P", "Li", "Li", "Li", "Ga", "Ga", "Li", "Li", "Ga", "Li", "Li", "Li", "Li", "P", "P", "P", "P", "Li", "Li", "Li", "Li", "Li", "Li", "Li", "Li", "Li", "Li", "Li", "Li", "Li", "Li", "Li", "Li", "Li", "Li", "Li", "Li"], "cartesian_positions_angstrom": [[6.635, 0.049, -11.931], [5.465, 4.049, -12.146], [1.093, 1.532, -12.583], [1.409, 4.01, -11.361], [2.534, -0.004, -11.303], [7.127, 5.472, -10.83], [4.641, 6.57, -11.094], [7.104, 2.504, -10.867], [4.601, 1.386, -10.976], [0.205, 0.034, -10.12], [3.894, 3.995, -10.327], [1.984, 5.974, -9.692], [1.988, 2.05, -9.678], [6.066, 4.005, -8.658], [5.932, 7.952, -8.925], [7.822, 6.033, -8.388], [4.189, 5.957, -8.465], [7.817, 1.984, -8.395], [4.197, 2.047, -8.454], [-0.042, 0.012, -6.983], [0.098, 4.007, -7.005], [3.929, 8.003, -7.063], [4.022, 4.01, -7.006], [5.936, -0.001, -5.729], [6.056, 4.002, -5.731], [1.97, 8.004, -5.747], [2.053, 4.001, -5.724], [6.003, 6.003, -4.164], [6.003, 2.001, -4.164], [2.001, 6.003, -4.164], [2.001, 2.001, -4.164], [8.004, 6.003, -2.616], [0.0, 2.001, -2.616], [4.002, 6.003, -2.616], [4.002, 2.001, -2.616], [0.0, 0.0, -1.308], [0.0, 4.002, -1.308], [4.002, 8.004, -1.308], [4.002, 4.002, -1.308], [6.003, 0.0, 0.0], [6.003, 4.002, 0.0], [2.001, 8.004, 0.0], [2.001, 4.002, 0.0], [6.003, 6.003, 1.549], [6.003, 2.001, 1.549], [2.001, 6.003, 1.549], [2.001, 2.001, 1.549], [8.004, 6.003, 3.098], [0.0, 2.001, 3.098], [4.002, 6.003, 3.098], [4.002, 2.001, 3.098], [0.0, 0.0, 4.406], [0.0, 4.002, 4.406], [4.002, 8.004, 4.406], [4.002, 4.002, 4.406], [6.012, -0.028, 5.725], [6.012, 3.987, 5.714], [1.996, 7.994, 5.754], [1.988, 4.008, 5.734], [6.087, 1.986, 7.217], [6.031, 5.969, 7.25], [1.987, 2.005, 7.265], [1.904, 5.997, 7.307], [4.074, 2.017, 8.851], [3.984, 5.955, 8.93], [0.005, 2.17, 8.98], [7.953, 6.054, 9.075], [5.785, -0.052, 9.324], [5.87, 3.982, 9.538], [2.621, 3.905, 9.591], [0.726, 0.194, 10.042], [3.216, 8.054, 9.89], [0.203, 4.011, 10.671], [4.257, 2.554, 11.308], [4.304, 5.339, 11.524], [6.659, 1.504, 11.464], [1.663, 6.224, 11.215], [6.728, 6.457, 11.406], [2.424, 1.122, 12.393], [4.47, 7.732, 11.989], [6.215, 3.988, 12.166], [2.338, 4.09, 12.306], [0.35, -0.053, 12.572], [8.038, 5.432, 13.448], [4.403, 3.557, 13.815], [0.314, 2.595, 13.172], [6.185, -0.018, 13.763], [2.703, 6.539, 13.661], [0.765, 8.44, 15.126], [4.969, 5.783, 15.812], [2.053, 3.814, 15.306], [6.636, 3.038, 15.467], [3.896, 0.907, 15.322], [0.375, 2.724, 17.936], [6.365, 0.39, 16.671], [2.435, 6.828, 16.952], [7.772, 5.532, 16.455], [4.429, 3.158, 17.244], [2.707, 4.744, 18.474], [5.902, 1.685, 19.278], [3.025, 1.086, 18.34], [0.288, 7.283, 18.797], [4.832, 6.876, 18.598]]}, "structure_relaxed_in_r2scan": {"lattice_angstrom": [[8.004, 0.0, 0.0], [0.0, 8.004, 0.0], [-3.091, 2.485, 31.801]], "species": ["P", "P", "Li", "P", "P", "Li", "Li", "Li", "Li", "Li", "Li", "In", "In", "Li", "Li", "P", "P", "P", "P", "Ga", "Ga", "Ga", "Ga", "P", "P", "P", "P", "In", "In", "In", "In", "P", "P", "P", "P", "Ga", "Ga", "Ga", "Ga", "P", "P", "P", "P", "In", "In", "In", "In", "P", "P", "P", "P", "Ga", "Ga", "Ga", "Ga", "P", "P", "P", "P", "In", "In", "In", "In", "P", "P", "P", "P", "Li", "Li", "Li", "Ga", "Ga", "Li", "Li", "Ga", "Li", "Li", "Li", "Li", "P", "P", "P", "P", "Li", "Li", "Li", "Li", "Li", "Li", "Li", "Li", "Li", "Li", "Li", "Li", "Li", "Li", "Li", "Li", "Li", "Li", "Li", "Li"], "cartesian_positions_angstrom": [[6.447, -0.038, -11.872], [5.58, 4.019, -11.982], [1.661, 1.884, -12.834], [1.551, 3.985, -11.288], [2.46, 0.022, -11.279], [7.238, 5.576, -10.94], [4.584, 6.494, -11.098], [7.259, 2.424, -10.995], [4.589, 1.461, -11.08], [0.204, 0.04, -10.241], [3.837, 3.98, -10.335], [1.988, 5.992, -9.696], [2.002, 2.022, -9.63], [6.074, 3.986, -9.023], [5.902, 7.922, -9.13], [7.803, 6.038, -8.414], [4.195, 5.954, -8.445], [7.79, 1.96, -8.413], [4.224, 2.037, -8.43], [-0.062, -0.0, -7.0], [0.056, 4.0, -7.049], [3.954, 8.0, -7.069], [4.05, 3.998, -7.012], [5.94, -0.003, -5.702], [6.056, 4.004, -5.707], [1.97, 8.004, -5.747], [2.036, 4.001, -5.739], [6.003, 6.003, -4.164], [6.003, 2.001, -4.164], [2.001, 6.003, -4.164], [2.001, 2.001, -4.164], [8.004, 6.003, -2.616], [0.0, 2.001, -2.616], [4.002, 6.003, -2.616], [4.002, 2.001, -2.616], [0.0, 0.0, -1.308], [0.0, 4.002, -1.308], [4.002, 8.004, -1.308], [4.002, 4.002, -1.308], [6.003, 0.0, 0.0], [6.003, 4.002, 0.0], [2.001, 8.004, 0.0], [2.001, 4.002, 0.0], [6.003, 6.003, 1.549], [6.003, 2.001, 1.549], [2.001, 6.003, 1.549], [2.001, 2.001, 1.549], [8.004, 6.003, 3.098], [0.0, 2.001, 3.098], [4.002, 6.003, 3.098], [4.002, 2.001, 3.098], [0.0, 0.0, 4.406], [0.0, 4.002, 4.406], [4.002, 8.004, 4.406], [4.002, 4.002, 4.406], [6.013, 0.042, 5.688], [6.019, 4.042, 5.716], [1.996, 8.041, 5.738], [1.994, 4.032, 5.736], [6.032, 2.042, 7.242], [6.107, 6.067, 7.24], [1.958, 2.052, 7.347], [2.024, 6.039, 7.333], [4.026, 2.156, 8.894], [4.102, 6.116, 8.833], [-0.029, 2.03, 8.992], [8.025, 6.001, 8.998], [6.001, 0.146, 9.228], [6.174, 4.027, 9.524], [3.528, 4.357, 10.349], [0.806, 0.037, 10.137], [3.387, 8.076, 9.984], [0.629, 3.91, 10.642], [4.271, 2.354, 11.349], [6.323, 3.945, 12.056], [6.572, 1.302, 11.908], [2.367, 6.579, 12.04], [6.608, 6.448, 11.252], [2.283, 1.364, 12.494], [4.449, 8.011, 12.251], [6.364, 4.537, 14.289], [2.401, 3.914, 12.61], [0.353, -0.117, 12.57], [8.431, 5.411, 13.216], [4.56, 2.852, 13.798], [0.221, 2.803, 13.402], [6.353, -0.877, 13.78], [4.36, 5.425, 13.066], [0.808, 8.253, 15.047], [4.913, 5.129, 16.085], [2.255, 3.968, 15.075], [6.578, 2.672, 15.85], [3.905, 0.108, 14.804], [0.574, 2.38, 18.092], [6.265, -0.054, 16.703], [2.345, 6.423, 17.057], [7.715, 5.215, 16.177], [3.944, 2.508, 17.063], [2.826, 4.392, 18.504], [5.632, 1.76, 19.009], [2.901, 0.546, 18.464], [0.204, 6.793, 18.801], [4.807, 6.541, 18.684]]}}], "notes_on_the_results": {"notes": ["in cells 1, 2, 3 and 4 the two interfaces together are rich in the semiconductor's anions, as the search could choose among a face's endings and add atoms; a real contact with fewer to draw on could have another barrier", "at electron barriers under 0.15 eV the Fermi level is inside r²SCAN's own conduction band, whose electrons may hold the barrier up", "in all of its cells the two crystals have mixed, so the interface isn't abrupt: the barrier there is that of the mixed layer found, and not of the contact's own crystal and face, and the interface energy includes the heat of that reaction, as far as this thin cell and short search let it go", "the search could add or remove atoms at the chemical potentials given, as if from a reservoir, and the interface energy includes what that gained; had the two crystals been their only source, with pure elements left over or the alloy's proportions shifted, the same cells would give −1.99 J/m², or less if those elements reacted in turn", "in cells 2 and 4 the thin contact has sheared, changed its structure or lost its order, as most atoms in its middle have left its crystal's sites, and the interface energy includes what that gained", "along (001) this ordered alloy is a stack of pure planes, and the search tried only three of each face's four endings, so which parent compound's layer meets the contact, and a surplus of up to a plane, may come from that limit or from only a slight preference"]}, "run_times": ["structure search with the learned potential PET-MAD, 5 runs (77 to 136 atoms): 305 to 741 s each on 16 vCPUs (AMD EPYC, Intel Xeon).", "r²SCAN relaxation in our DFT code, 4 runs (82 to 136 atoms): 48 to 250 s each on 16 vCPUs (AMD EPYC).", "r²SCAN single point in our DFT code (82 atoms): 122 s on 16 vCPUs (AMD EPYC).", "r²SCAN single point in our DFT code, 3 runs (103 to 136 atoms): 71 to 105 s each on 16 vCPUs (AMD EPYC)."]}